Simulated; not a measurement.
{"molecule": "RuF(CO)2", "what": "The cross section and rate for the ionisation of dicarbonylfluororuthenium by electrons, with its polarisability, in the gas", "formula": "C2FO2Ru", "ligands": {"CO": "carbonyl"}, "about": "Each species is calculated as one molecule in vacuum, in its lowest form found. Molecules are chosen to fill series, and some have never been made.", "series": ["The ions of MF(CO)2, in the gas", "The ions of Ru(CO)2X, in the gas", "The ions of RuFₙ(CO)2, in the gas", "The ions of RuF(CO)ₙ, in the gas"], "method": {"structure": "The lowest form found of the neutral, a doublet, from starts that the learned potential OrbMol-v2 proposed. It was relaxed in ωB97X-D3(BJ), in PySCF.", "cross_section": "The binary-encounter-Bethe (BEB) model of Kim and Rudd (Phys. Rev. A 50, 3954), a formula with no fitted constant, on the binding and kinetic energies of Hartree–Fock orbitals from PySCF 2.15.1. Those are in def2-TZVP. The level with the largest share (93%) of the orbital that ωB97X-D3(BJ)'s ion lacks is moved to ωB97M-V's vertical ionisation energy, as is any that lies above that, and the others keep Hartree–Fock's energies, which are often too deep. The rates depend strongly on those levels, so they're rougher than the peak. It's the total over all the ions that a collision gives, but leaves out excitation followed by autoionisation. Orbitals of like energies are listed together. Atoms beyond Ne have that basis uncontracted, and SBKJC core potentials, after Huo and Kim (Chem. Phys. Lett. 319, 576). Ionisation from those cores is left out.", "on_G₀W₀'s_levels": "The same sum, on ωB97X-D3(BJ)'s orbitals in that basis, with their binding energies from PySCF's G₀W₀ (density-fitted, by analytic continuation), and with no level moved. Each estimates a band of the photoelectron spectrum, without spin–orbit coupling, though beyond about 20 eV a real band often breaks up into satellites. Levels that DFT puts deeper than 40 eV only keep DFT's energies, and are marked so. A level's make-up is Löwdin's, in the free atoms' orbitals. Each spin has levels of its own, which only roughly stand for the ion's multiplets.", "dipole_and_polarisability": "ωB97M-V without its VV10 term, in PySCF, with all electrons in x2c-TZVPPall and diffuse functions. The polarisability is the electronic part alone, from the dipole in small static fields."}, "checks_against_measurements": ["On 1 measured peak cross section of a transition metal's compound, BEB on Hartree–Fock's levels is off by 0.30 Å² (2.0%), but that is too few to judge. BEB on G₀W₀'s levels is off by 9.7%.", "The rates, and the cross sections away from the peak, aren't checked.", "On 23 measured first photoelectron bands of transition metals' compounds (mostly closed shells), G₀W₀ is off by a mean of 0.25 eV (2.6%) and at most 0.7 eV, which passes the limit of 5% that was set beforehand. Their deeper levels aren't checked.", "On 16 measured polarisabilities (of hydrides, halides, three metallocenes and OsO4), ωB97M-V is off by a mean of 0.31 Å³ (3.6%), which passes the limit of 6% that was set beforehand, as do its trends. It had no case like this one, so this counts as unchecked."], "vertical_ionisation_energy_eV": {"ωB97M-V": 9.77, "PBE0-D3(BJ)": 9.85, "r²SCAN-D4": 9.85, "B2GP-PLYP-D3(BJ)": 10.08, "CCSD(T)": 9.92}, "Hartree–Fock_orbitals_[binding_eV,kinetic_eV,electrons]": [[11.0, 63.2, 1], [11.1, 69.0, 1, "moved to the ionisation energy"], [11.3, 64.8, 1], [11.6, 71.2, 1], [11.9, 65.5, 1], [12.5, 65.5, 2], [14.9, 77.9, 2], [15.5, 76.0, 2], [16.0, 76.7, 2], [17.5, 56.3, 2], [18.1, 51.8, 5], [18.5, 53.9, 3], [19.4, 54.5, 2], [22.4, 70.0, 2], [22.8, 65.0, 2], [39.6, 105.6, 2], [41.5, 77.4, 4], [59.4, 60.7, 1], [60.8, 59.3, 2], [62.5, 59.6, 3], [88.8, 37.2, 2], [310.4, 436.1, 4], [562.5, 794.4, 4], [712.6, 1013.4, 2]], "BEB_cross_section_Å²": {"10 eV": 0.00918, "12 eV": 0.161, "15 eV": 0.78, "20 eV": 2.3, "30 eV": 5.55, "50 eV": 8.78, "70 eV": 9.99, "100 eV": 10.4, "200 eV": 9.17, "500 eV": 5.86, "1000 eV": 3.68}, "its_peak": {"eV": 100, "Å²": 10.4}, "BEB_rate_coefficient_for_Maxwellian_electrons_m³_per_s": {"kT = 2 eV": {"value": 1.2e-16, "with_the_methods'_highest_and_lowest_ionisation_energies": [1.1e-16, 1.2e-16]}, "kT = 3 eV": {"value": 1.1e-15, "with_the_methods'_highest_and_lowest_ionisation_energies": [1.1e-15, 1.1e-15]}, "kT = 5 eV": {"value": 8.8e-15, "with_the_methods'_highest_and_lowest_ionisation_energies": [8.6e-15, 8.8e-15]}, "kT = 10 eV": {"value": 5.4e-14, "with_the_methods'_highest_and_lowest_ionisation_energies": [5.4e-14, 5.4e-14]}}, "on_G₀W₀'s_levels": {"G₀W₀_levels_[binding_eV,kinetic_eV,electrons,make-up]": [[9.8, 70.7, 1, "61% Ru 4d"], [10.0, 63.2, 1, "55% Ru 4d"], [10.2, 68.2, 3, "66% Ru 4d"], [10.7, 65.7, 2, "79% Ru 4d"], [13.1, 78.5, 2, "88% F 2p"], [13.5, 75.3, 2, "76% F 2p, 20% Ru 4d"], [14.0, 77.3, 2, "69% F 2p"], [16.0, 57.7, 2, "65% O 2p, 22% C 2p"], [16.4, 53.2, 6, "56% O 2p, 30% C 2p"], [16.7, 59.3, 2, "34% O 2p, 23% Ru 4d"], [17.1, 54.7, 2, "47% O 2p, 30% C 2p"], [19.6, 65.7, 4, "38% O 2p, 26% C 2s"], [33.9, 107.0, 2, "94% F 2s"], [35.2, 78.6, 4, "57% O 2s"], [53.9, 60.4, 2, "99% Ru 4p", "DFT's"], [54.9, 60.0, 4, "98% Ru 4p", "DFT's"], [78.0, 37.4, 2, "95% Ru 4s", "DFT's"], [283.7, 435.4, 4, "99% C 1s", "DFT's"], [525.6, 793.7, 4, "100% O 1s", "DFT's"], [671.8, 1012.9, 2, "100% F 1s", "DFT's"]], "BEB_cross_section_Å²": {"10 eV": 0.00943, "12 eV": 0.482, "15 eV": 1.45, "20 eV": 3.68, "30 eV": 7.5, "50 eV": 11.0, "70 eV": 12.3, "100 eV": 12.6, "200 eV": 10.8, "500 eV": 6.82, "1000 eV": 4.25}, "its_peak": {"eV": 93, "Å²": 12.6}, "BEB_rate_coefficient_for_Maxwellian_electrons_m³_per_s": {"kT = 2 eV": 2.5e-16, "kT = 3 eV": 2e-15, "kT = 5 eV": 1.4e-14, "kT = 10 eV": 7.5e-14}, "agreement": "Its first level, at 9.79 eV, is within 1% of ωB97M-V's vertical ionisation energy without its spin–orbit shift. Its peak is 21% above that on Hartree–Fock's levels, and its rate at kT = 3 eV is 78% above theirs."}, "in_ωB97M-V": {"dipole_moment_D": 1.97, "mean_polarisability_Å³": 9.25}, "atoms_in_ωB97X-D3(BJ)_Å": "Ru 0.000 0.000 0.000; F 0.732 -0.706 -1.621; C -0.040 1.796 0.305; O -0.053 2.926 0.474; C -0.794 -0.096 1.675; O -1.281 -0.203 2.702", "run_times": ["ωB97X-D3(BJ) relaxations of a neutral species, with its vibrations, and its single points in four functionals and with spin–orbit coupling, and its ions at that structure, its Hartree–Fock orbitals and its dipole in small fields, in PySCF (6 atoms): 1,751 s on 4 vCPUs (Intel Xeon).", "ωB97X-D3(BJ) single points of a neutral and its cation, with the neutral's Hartree–Fock orbitals and G0W0 levels, in PySCF (6 atoms): 90 s on 4 vCPUs (Intel Xeon)."]}